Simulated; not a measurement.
{"formula": "SrZn(OH)4·H2O", "space_group": "P-1", "property": "band gap", "method": {"name": "HSE06, without phonons or spin–orbit coupling, but for the values that name the coupling", "program": "dft"}, "notes": ["Coordinates of k are in the reciprocal axes of the conventional cell."], "structure": {"cell": {"a": 6.166, "b": 6.324, "c": 7.764, "alpha": 74.98, "beta": 65.69, "gamma": 71.86}, "sites": [["Sr", "2i", 0.058, 0.4071, 0.2523], ["Zn", "2i", 0.4049, 0.7608, 0.23], ["O", "2i", 0.1771, 0.7861, 0.106], ["O", "2i", 0.1829, 0.8961, 0.7098], ["O", "2i", 0.247, 0.3256, 0.9091], ["O", "2i", 0.2805, 0.5144, 0.4307], ["O", "2i", 0.3341, 0.0324, 0.3393], ["H", "2i", 0.0511, 0.017, 0.7782], ["H", "2i", 0.1813, 0.1985, 0.9255], ["H", "2i", 0.236, 0.8129, 0.9682], ["H", "2i", 0.234, 0.9575, 0.5692], ["H", "2i", 0.4194, 0.3987, 0.4448], ["H", "2i", 0.49, 0.0598, 0.3182]], "relaxed_in": "r²SCAN", "starting_structure": "a calculated one from the Materials Project"}, "values": {"band_gap_eV": 5.55, "gap_type": "indirect, but nearly direct", "valence_top_at": "zone-boundary point k = (0, 0, 0.5)", "conduction_bottom_at": "Γ", "least_direct_gap_eV": 5.56, "least_direct_gap_at": "Γ", "band_gap_with_spin_orbit_eV": 5.55}, "ground_state": {"method": "r²SCAN", "program": "dft", "energy_above_hull_meV_per_atom": 0, "band_gap_eV": 4.21, "magnetic_order": "none"}, "notes_on_the_results": {"notes": ["Spin–orbit coupling doesn't change the gap in r²SCAN on this structure, and so is taken not to change HSE06's."], "on_the_method": {"known_error": "In our tests on crystals other than halides to which it gave 4 to 6 eV, HSE06 missed 14 measured band gaps by 0.4 eV on average, nearly always too narrow, and 28 edges of absorption by as much, either way."}}, "run_times": {"this_property": ["HSE06 single point with band energies (26 atoms, 3×3×3 k-mesh, bands at 8 k-points): 20 s on 16 vCPUs (AMD EPYC).", "r²SCAN+SOC single point with band energies (26 atoms, 48 k-points, with a search for the band edges over many further k-points): 15 s on 16 vCPUs (AMD EPYC).", "Together these used 9.3 vCPU-minutes.", "Of these, the runs added for a study of the band edges with spin–orbit coupling (methods run: r²SCAN+SOC) used 4.0 vCPU-minutes.", "A calculation may also rest on runs that weren't added for it."]}}